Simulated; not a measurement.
{"material": "amorphous InGaZnO₄", "defect": "Te in place of In", "method": "These results are calculated by density functional theory, in the hybrid HSE06 unless a key names another functional. The film is modelled by 6 periodic cells, with no surface, which were chosen from 8 for a low energy and a wide gap. First the learned potential PET-MAD-S 1.6 quenched them from the melt at about 60 K/ps, with springs to keep hot anions from pairing. r²SCAN then aged each by keeping whichever of over 100 local disturbances lowered it, and r²SCAN+rVV10 relaxed it to zero stress. Plain r²SCAN then relaxed its atoms once more. Each site is a random In atom of a cell. The film only relaxes about the defect, and isn't melted or annealed with it, so an impurity that was there during growth may be bonded otherwise. Our plane-wave PAW DFT code relaxed each charge at fixed volume and spin, first in r²SCAN (500 eV) from distorted starts and from the neighbouring charges' structures, and then in HSE06 (450 eV) from the best of those, at the k-point (¼, ¼, ¼), with Γ too for the band edges. Spin–orbit coupling and zero-point motion are left out. Charged cells have Kumagai and Oba's correction, and vertical levels that of Gake et al., both in our own code, with the film's dielectric constants from perturbation theory in r²SCAN, at Γ in one to three of its cells. A carrier that is trapped away from the defect gets a point charge of its own, even in a neutral cell. With a distant carrier the correction is rough, and can be off by more than the error stated below.", "known_error": "In our tests, mostly on vacancies, H and main-group guests in oxides and nitrides, a site's thermodynamic level in HSE06 moved by 0.05 eV in VASP at the same structures (root mean square), by 0.2 in a cell four times as large, and by 0.2 with 60% more starts, which moved a mean of six sites by 0.1. Most hardly moved, and a few by 1 eV or more. Those starts moved HSE06's vertical levels by 0.4 eV, and formation energies in both HSE06 and r²SCAN by 0.2, apart from two sites in Si₃N₄. Where we compared them, HSE06's gaps of such cells lay from about 1.5 eV under measured ones (SiO₂ and AlN) to about 1 over (Nb₂O₅), so whether a level near an edge is in a real film's gap isn't settled.", "check_against_measurements": "In HSE06, eleven vertical levels in amorphous oxides were 0.9 eV from measured absorption, photoemission and detrapping energies (root mean square), which misses our bar of 0.6, though an absorption also has the attraction that these leave out. The error in a change was 1.2 eV, against 2.1 for predicting none. HSE06's thermodynamic levels in two silicate glasses failed against redox potentials in melts: under 80% of pairs were in order, and changes were worse than predicting none. A melt compensates each charge and these cells don't, and the errors follow the defect's charge, by about 1 eV for each unit.", "definitions": "A level is the Fermi level at which two relaxed charges are equal in energy, whatever barrier lies between them. A vertical level keeps the atoms of its first charge, and has no attraction between electron and hole. Each method's edges are its own highest filled and lowest empty levels of the same cell with nothing added. They can be tail states, and they and the film's own traps can lie on the miscoordinated atoms that a fast quench leaves. U is the level at which a charge gains an electron less that at which it loses one. It is given only at sites where every carrier is on or beside the defect, and the spin on the Te changes in both steps with no bond between anions made or broken, so its mean needn't be the difference of the mean levels. A carrier counts as spread if under about half of it lies in a sphere of 15 atoms' volume. So small a cell can't hold a shallow, hydrogen-like state. A state with no unpaired electron is spin-restricted. Each method has its own state of each charge, which is the lowest that it found, except that one with a spread carrier has to be 0.7 eV lower to count, and one with a carrier trapped elsewhere 0.5 eV. Charges that weren't tried can be lower, as the film itself can trap further carriers. A bond is any contact within 0.45 Å of the covalent radii's sum that no third atom bridges at over 80°. But two cations, or two anions, that have two N or O neighbours in common count as bonded only if they share a filled orbital near the gap. Formation energies have the Fermi level at the method's own valence edge, and exchange atoms with trigonal Te and tetragonal In. They leave out what the glass itself gained, where undoing the defect shows a gain. If the Te held all the change, its formal valence would be the charge plus 3. An atom's spin or share is that in its Voronoi cell. Where a state lists contacts between the film's cations, two that have an N or O neighbour in common appear only if they share a filled orbital near the gap. A real bond can be missing from that list.", "charges_tried": ["+3", "+2", "+1", "0"], "site": "4 of 6", "place_angstrom": [8.59, 1.51, 8.51], "bonds_of_the_In_that_was_there_in_r2scan": "O at 2.07, O at 2.11, O at 2.11, O at 2.12, O at 2.23 Å", "the_host_cells_atoms_by_number_of_bonds_in_r2scan": {"Ga": {"4": 9, "5": 5, "6": 1}, "In": {"5": 5, "6": 10}, "O": {"3": 24, "4": 36}, "Zn": {"4": 11, "5": 4}}, "structure_before_relaxing_made_from_the_r2scan_host": {"lattice_angstrom": [[10.903, -0.011, -0.027], [-0.012, 10.698, -0.102], [-0.027, -0.1, 10.955]], "positions_angstrom": {"Ga1": [5.69, 5.49, 4.15], "Ga2": [9.83, 1.01, 4.79], "Ga3": [9.52, 4.23, 11.1], "Ga4": [4.11, -0.54, 3.29], "Ga5": [3.78, 9.61, 0.17], "Ga6": [2.34, 6.7, 9.95], "Ga7": [9.78, 8.36, 5.24], "Ga8": [8.16, 7.44, -0.08], "Ga9": [10.02, 4.22, 5.88], "Ga10": [1.46, 1.82, 6.13], "Ga11": [1.55, 4.39, 7.52], "Ga12": [-0.01, 6.71, 0.47], "Ga13": [7.14, 2.9, 5.71], "Ga14": [5.01, 8.21, 5.47], "Ga15": [5.27, 1.11, 8.09], "In16": [2.72, 9.09, 8.07], "In17": [6.26, 4.55, 12.26], "In18": [7.21, 10.22, 10.59], "In19": [3.75, 6.66, 1.92], "In20": [1.58, 0.93, 1.96], "In21": [7.14, 10.53, 5.3], "In22": [9.68, 1.56, 0.81], "In23": [7.26, 4.57, 8.95], "In24": [11.16, 9.44, 10.3], "In25": [0.88, 8.36, 2.6], "In26": [9.12, 5.59, 3.28], "In27": [4.13, 5.8, 7.1], "In28": [4.2, 4.17, -1.23], "In29": [3.87, 2.98, 3.33], "O30": [9.85, 7.59, 10.16], "O31": [3.21, 2.49, 10.66], "O32": [10.76, 5.06, 7.33], "O33": [8.02, 0.63, 1.49], "O34": [9.54, 3.87, 1.92], "O35": [7.96, 1.67, 4.49], "O36": [6.08, 3.6, 10.45], "O37": [9.01, 0.54, 6.68], "O38": [3.69, 0.23, 8.37], "O39": [5.23, 7.38, 3.78], "O40": [9.3, 10.7, 9.89], "O41": [10.69, 9.85, 1.39], "O42": [1.63, 2.57, 7.81], "O43": [3.7, 7.79, 6.78], "O44": [4.45, 4.93, 2.85], "O45": [3.91, 9.66, 4.97], "O46": [2.21, 10.51, 0.02], "O47": [7.72, 8.63, 1.25], "O48": [5.56, 3.63, 4.93], "O49": [2.52, 4.99, 6.0], "O50": [9.61, 8.48, 7.1], "O51": [2.04, 9.99, 3.12], "O52": [8.32, 4.37, 5.25], "O53": [5.74, 2.71, 2.07], "O54": [2.07, 6.73, 3.03], "O55": [0.3, 5.04, -0.19], "O56": [-0.04, 4.95, 4.36], "O57": [3.71, 8.11, 9.82], "O58": [3.05, 5.4, 11.16], "O59": [10.59, 1.43, 3.07], "O60": [8.25, 6.23, 7.98], "O61": [0.65, 8.06, 4.85], "O62": [8.11, 5.48, 10.88], "O63": [6.79, 0.59, 8.94], "O64": [1.24, 7.59, 8.7], "O65": [5.65, 6.68, 0.85], "O66": [0.68, 2.01, 0.3], "O67": [3.73, 1.06, 2.41], "O68": [1.96, 3.17, 2.44], "O69": [5.79, 6.15, 5.9], "O70": [6.55, 8.85, 6.33], "O71": [7.79, 3.18, 7.49], "O72": [5.41, 5.67, 8.77], "O73": [10.7, 2.55, 5.58], "O74": [2.7, 5.26, 8.66], "O75": [1.02, 10.36, 8.58], "O76": [4.71, 2.93, 8.02], "O77": [8.9, 2.84, 10.13], "O78": [7.13, 5.43, 2.98], "O79": [0.73, 0.15, 5.84], "O80": [7.06, 8.27, 9.62], "O81": [9.15, 9.87, 4.26], "O82": [2.93, 2.13, 5.09], "O83": [6.08, 10.27, 3.39], "O84": [8.66, 7.05, 4.75], "O85": [10.09, 7.01, 2.05], "O86": [5.94, 1.32, 6.31], "O87": [4.17, 8.82, 1.79], "O88": [1.47, 7.77, 0.44], "O89": [5.23, 10.69, 0.02], "Zn90": [7.69, 8.19, 7.76], "Zn91": [10.29, 6.86, 8.16], "Zn92": [1.55, 6.1, 4.72], "Zn93": [0.2, 3.35, 3.21], "Zn94": [1.78, 3.77, 0.58], "Zn95": [10.51, 10.23, 7.29], "Zn96": [5.43, 7.18, 9.97], "Zn97": [4.33, 2.7, 6.2], "Zn98": [8.96, 9.74, 2.29], "Zn99": [1.98, 9.57, 5.04], "Zn100": [7.74, 6.07, 6.13], "Zn101": [6.83, 1.35, 2.84], "Zn102": [2.18, 1.23, 9.48], "Zn103": [4.72, 1.74, 0.7], "Zn104": [6.16, 8.3, 2.34], "Te105": [8.59, 1.51, 8.51]}}, "gap_in_hse06_ev": 2.78, "gap_in_r2scan_ev": 1.63, "levels": [{"charges": "+3/+2", "above_valence_edge_in_hse06_ev": 1.62, "below_conduction_edge_in_hse06_ev": 1.17, "above_valence_edge_in_r2scan_ev": 0.54}, {"charges": "+2/+1", "above_valence_edge_in_hse06_ev": 1.11, "below_conduction_edge_in_hse06_ev": 1.68, "above_valence_edge_in_r2scan_ev": 0.25}, {"charges": "+1/0", "above_valence_edge_in_hse06_ev": 3.48, "below_conduction_edge_in_hse06_ev": -0.7, "notes_on_hse06": ["Here it lies above the conduction edge, so charge 0 is at best metastable.", "Here a carrier lies mainly on the film's atoms beyond the defect's first neighbours at charge 0, in a trap that the film has anyway or that the defect made."]}, {"charges": "+3/+1", "above_valence_edge_in_hse06_ev": 1.36, "below_conduction_edge_in_hse06_ev": 1.42, "above_valence_edge_in_r2scan_ev": 0.4}], "vertical_levels": [{"from_charge": "+2", "to_charge": "+3", "above_valence_edge_in_hse06_ev": -0.22, "below_conduction_edge_in_hse06_ev": 3.01, "notes_on_hse06": ["Here it lies within the valence band."]}, {"from_charge": "+2", "to_charge": "+1", "above_valence_edge_in_hse06_ev": 2.29, "below_conduction_edge_in_hse06_ev": 0.5}, {"from_charge": "+1", "to_charge": "+2", "above_valence_edge_in_hse06_ev": -0.02, "below_conduction_edge_in_hse06_ev": 2.8, "notes_on_hse06": ["Here it lies within the valence band."]}], "u_by_charge_in_hse06_ev": {"+2": -0.51}, "states_in_hse06": [{"charge": "+3", "unpaired_electrons": 0, "lowest_of_the_charges_tried_at_fermi_levels": "below 1.36 eV", "formation_energy_in_r2scan_ev": -0.58, "correction_included_in_hse06_ev": 1.24, "bonds_of_the_added_Te": "O at 1.83, O at 1.86, O at 1.88, O at 1.89, O at 1.91 Å", "unpaired_electrons_tried_in_either_method": [0, 2], "starts": {"HSE06": 1, "r²SCAN": 14}, "largest_force_ev_per_angstrom": 0.045, "relaxed_positions_of_atoms_that_moved_over_0.15_angstrom": {"Ga2": [9.89, 1.02, 4.64], "Ga15": [5.14, 1.28, 7.93], "In18": [7.16, 10.17, 10.75], "In21": [7.04, 10.46, 5.16], "In22": [9.76, 1.6, 1.03], "In23": [7.21, 4.81, 8.97], "In24": [11.38, 9.31, 10.36], "In27": [4.09, 5.95, 7.18], "O37": [9.07, 0.86, 7.25], "O40": [8.99, 10.9, 9.78], "O52": [8.21, 4.28, 5.52], "O63": [6.64, 0.93, 9.11], "O71": [7.79, 3.12, 7.81], "O76": [4.68, 3.09, 7.91], "O78": [7.16, 5.29, 3.05], "O86": [6.16, 1.29, 6.38], "Zn97": [3.98, 3.22, 6.16], "Te105": [8.34, 1.6, 8.77]}}, {"charge": "+2", "unpaired_electrons": 1, "carriers": "on or beside the defect", "formation_energy_in_r2scan_ev": -0.04, "correction_included_in_hse06_ev": 0.63, "bonds_of_the_added_Te": "O at 1.90, O at 1.93, O at 1.98, O at 2.01, O at 2.03 Å", "atoms_with_most_spin": [{"atom": "Te105", "spin": 0.31}, {"atom": "O37", "spin": 0.19, "from_the_added_atom_angstrom": 1.9, "bonds": "Te at 1.93, Zn at 1.99, In at 2.51 Å"}, {"atom": "O77", "spin": 0.15, "from_the_added_atom_angstrom": 2.0, "bonds": "Ga at 1.84, Te at 2.03, In at 2.31 Å"}, {"atom": "O40", "spin": 0.14, "from_the_added_atom_angstrom": 2.0, "bonds": "Te at 2.01, In at 2.22, In at 2.49 Å"}], "unpaired_electrons_tried_in_either_method": [1], "starts": {"HSE06": 1, "r²SCAN": 10}, "largest_force_ev_per_angstrom": 0.03, "relaxed_positions_of_atoms_that_moved_over_0.15_angstrom": {"In22": [9.74, 1.54, 1.01], "In24": [11.3, 9.36, 10.31], "O37": [8.81, 0.45, 7.08], "O40": [9.17, 10.78, 9.83], "O52": [8.24, 4.31, 5.44], "O63": [6.88, 0.9, 9.1], "O71": [7.8, 3.06, 7.7], "O77": [8.76, 2.74, 10.29], "Te105": [8.62, 1.54, 8.67]}}, {"charge": "+1", "unpaired_electrons": 0, "carriers": "on or beside the defect", "lowest_of_the_charges_tried_at_fermi_levels": "above 1.36 eV", "formation_energy_in_r2scan_ev": 0.21, "correction_included_in_hse06_ev": 0.19, "bonds_of_the_added_Te": "O at 1.95, O at 1.99, O at 2.05, O at 2.17, O at 2.17 Å", "unpaired_electrons_tried_in_either_method": [0, 2], "starts": {"HSE06": 1, "r²SCAN": 19}, "largest_force_ev_per_angstrom": 0.031, "relaxed_positions_of_atoms_that_moved_over_0.15_angstrom": {"Ga2": [9.88, 1.0, 4.62], "In22": [9.74, 1.42, 0.88], "O37": [8.74, 0.35, 6.98], "O52": [8.26, 4.33, 5.39], "O63": [7.0, 0.9, 9.06], "O71": [7.75, 3.07, 7.64], "O77": [8.72, 2.71, 10.4], "Te105": [8.76, 1.55, 8.57]}}, {"charge": "0", "unpaired_electrons": 1, "carriers": "some trapped elsewhere in the film", "bonds_of_the_added_Te": "O at 1.94, O at 1.97, O at 2.06, O at 2.15, O at 2.19 Å", "shortest_new_or_shortened_unbridged_contacts_between_the_films_cations": ["In16–Zn99 at 2.99 Å"], "atoms_with_most_spin": [{"atom": "In16", "spin": 0.2, "from_the_added_atom_angstrom": 5.8, "bonds": "O at 2.10, O at 2.13, O at 2.26, O at 2.30, O at 2.31, Zn at 2.99 Å"}, {"atom": "Zn99", "spin": 0.11, "from_the_added_atom_angstrom": 6.0, "bonds": "O at 1.96, O at 2.00, O at 2.01, O at 2.04, In at 2.99 Å"}], "unpaired_electrons_tried_in_either_method": [1], "starts": {"HSE06": 4, "r²SCAN": 18}, "largest_force_ev_per_angstrom": 0.033, "relaxed_positions_of_atoms_that_moved_over_0.15_angstrom": {"Ga2": [9.89, 0.99, 4.63], "Ga15": [5.35, 1.24, 8.17], "In16": [2.74, 9.18, 7.95], "In22": [9.74, 1.43, 0.89], "O37": [8.71, 0.33, 7.03], "O38": [3.83, 0.27, 8.49], "O52": [8.27, 4.33, 5.39], "O63": [6.98, 0.93, 9.09], "O71": [7.74, 3.07, 7.64], "O77": [8.72, 2.73, 10.42], "O79": [0.55, 0.19, 5.77], "Te105": [8.75, 1.54, 8.58]}}]}